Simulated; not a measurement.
{"material": "amorphous Hf₀.₉Sc₀.₁O₁.₉₅ on AlGaAs₂", "family": "amorphous insulators on silicon, germanium and other cubic channels", "design": {"channel": "AlGaAs2", "host": "Hf", "guest": "Sc", "share": 0.1, "nitrogen": 0}, "what": "one cell of amorphous Hf₀.₉Sc₀.₁O₁.₉₅", "formula": "Hf32Sc4O70", "method": "Quenched from the melt with the learned potential PET-MAD, which also gave the vibrations, and relaxed with its cell in r²SCAN (our DFT code). The gap with vibrations is from one snapshot, so its difference from the gap at rest is noisy. A gap is at Γ. It passes over one filled level for every 20 anions, and up to as many empty ones that are spread over fewer than ten atoms. The optical permittivity is from r²SCAN in VASP.", "check_against_measurements": {"summary": "This method failed its check, against internal photoemission from one group on 12 channels and photoemission from seven groups on silicon. Between channels, a change in the insulator's conduction edge over the channel's valence edge was 0.68 eV off (root mean square), where 0.5 was allowed and predicting no change gives 0.70. A change of insulator was 0.69 eV off for electrons, against 0.64, and 0.87 for holes, against 0.92. Without silica, both were about twice as far off as predicting no change. Against internal photoemission, the conduction edges of insulators other than silica lay 0.5 eV too low on silicon, on average, and 0.5 eV too high on germanium. Barriers for holes were 0.7 eV too high on average, and Al₂O₃'s and HfO₂'s on silicon 0.9 to 2.3 eV too high. Nine of the alloy channels weren't compared, SiGe among them. The channel's gap, which the barrier for electrons subtracts, is unchecked, as are the density, the permittivity and the bonds.", "properties": {}}, "caveats": ["By our own rule, a cell is partly crystallised if its cations' strongest Bragg peak is over half a perfect crystal's. Glassy ones have 0.15 to 0.4 of it, and some lie between.", "The hybrid's gaps of these glasses can miss those of real films by about 2 eV either way. Silica's is 9.9 eV against a measured 8.9 (Afanas'ev and Stesmans, 2000)."], "quench_ps": 14.4, "partly_crystallised": false, "density_g_cm3": 8.565, "optical_permittivity_zz": 4.099, "gap_ev": {"r2scan": 4.57, "hse06": 5.692, "dielectric_dependent_pbe0": 6.397, "dielectric_dependent_pbe0_with_vibrations": 6.291}, "cations": {"Hf": {"anions_around": 6.562, "median_bond_angstrom": 2.115}, "Sc": {"anions_around": 6.5, "median_bond_angstrom": 2.123}}, "largest_force_left_ev_angstrom": 0.028, "structure_from_learned_potential": {"lattice_angstrom": [[11.066, 0.0, 0.0], [0.0, 11.066, 0.0], [0.0, 0.0, 11.066]], "sites_fractional": [["Hf", 0.9632, 0.8729, 0.1376], ["O", 0.5707, 0.6318, 0.3331], ["O", 0.0201, 0.0087, 0.3837], ["Hf", 0.863, 0.1121, 0.3722], ["O", 0.671, 0.1199, 0.4136], ["O", 0.7535, 0.3017, 0.7065], ["O", 0.91, 0.8743, 0.724], ["Sc", 0.7396, 0.2337, 0.0647], ["O", 0.5414, 0.0694, 0.8932], ["O", 0.7334, 0.8332, 0.0256], ["O", 0.8235, 0.9502, 0.2463], ["O", 0.0565, 0.144, 0.568], ["O", 0.4696, 0.9417, 0.7085], ["O", 0.5762, 0.1223, 0.164], ["Hf", 0.6227, 0.0285, 0.5669], ["Hf", 0.9969, 0.5166, 0.0206], ["Sc", 0.1209, 0.6665, 0.2292], ["O", 0.3859, 0.7808, 0.2803], ["Hf", 0.7401, 0.4621, 0.7899], ["Hf", 0.5931, 0.2117, 0.7972], ["O", 0.4765, 0.6226, 0.5299], ["Hf", 0.5341, 0.4392, 0.0042], ["Hf", 0.6145, 0.2725, 0.3141], ["O", 0.905, 0.8131, 0.4983], ["O", 0.9386, 0.633, 0.6479], ["O", 0.5278, 0.1754, 0.6262], ["O", 0.5518, 0.3612, 0.4659], ["Hf", 0.054, 0.3315, 0.4973], ["O", 0.6959, 0.5736, 0.6552], ["O", 0.9725, 0.4677, 0.3972], ["O", 0.1329, 0.8442, 0.1936], ["O", 0.4492, 0.2786, 0.9626], ["Hf", 0.1638, 0.1679, 0.7222], ["Hf", 0.4954, 0.7907, 0.4284], ["O", 0.6859, 0.3254, 0.9223], ["Sc", 0.7775, 0.7915, 0.3552], ["O", 0.663, 0.839, 0.532], ["O", 0.9106, 0.5031, 0.8499], ["O", 0.2341, 0.8533, 0.9556], ["Hf", 0.979, 0.6352, 0.4664], ["Hf", 0.1336, 0.1074, 0.2564], ["O", 0.6112, 0.3491, 0.1453], ["Hf", 0.593, 0.7306, 0.951], ["Hf", 0.7988, 0.9412, 0.8723], ["Hf", 0.3316, 0.9537, 0.6028], ["Sc", 0.2414, 0.3915, 0.2463], ["O", 0.3425, 0.0426, 0.042], ["Hf", 0.2677, 0.6672, 0.9143], ["O", 0.5, 0.8739, 0.0575], ["O", 0.115, 0.5082, 0.5619], ["Hf", 0.3064, 0.8846, 0.1475], ["Hf", 0.4243, 0.6068, 0.2176], ["Hf", 0.6297, 0.529, 0.475], ["O", 0.2651, 0.5848, 0.7213], ["Hf", 0.0006, 0.9529, 0.5586], ["O", 0.0066, 0.2417, 0.3149], ["O", 0.0261, 0.3292, 0.6873], ["O", 0.617, 0.8619, 0.2925], ["O", 0.3911, 0.4355, 0.1479], ["O", 0.9599, 0.8991, 0.9539], ["O", 0.7907, 0.2196, 0.2416], ["O", 0.2903, 0.1355, 0.5842], ["O", 0.2527, 0.0199, 0.795], ["O", 0.874, 0.3908, 0.0861], ["O", 0.73, 0.4244, 0.3417], ["O", 0.7649, 0.063, 0.0108], ["O", 0.2794, 0.6721, 0.1053], ["O", 0.3921, 0.5279, 0.9164], ["O", 0.3317, 0.7882, 0.5252], ["Hf", 0.0677, 0.5405, 0.7417], ["O", 0.7316, 0.0749, 0.7448], ["O", 0.6982, 0.7996, 0.7996], ["O", 0.0286, 0.0443, 0.135], ["O", 0.3052, 0.5371, 0.3474], ["O", 0.0866, 0.4791, 0.1827], ["O", 0.5378, 0.3914, 0.7656], ["O", 0.782, 0.6375, 0.4604], ["O", 0.9341, 0.7203, 0.2837], ["O", 0.4293, 0.2434, 0.3109], ["O", 0.227, 0.235, 0.1576], ["O", 0.0057, 0.0825, 0.782], ["O", 0.4302, 0.7611, 0.8696], ["O", 0.1068, 0.7157, 0.8149], ["O", 0.1417, 0.6872, 0.4154], ["Hf", 0.4044, 0.194, 0.1158], ["Hf", 0.7852, 0.7437, 0.6414], ["O", 0.1482, 0.8986, 0.6404], ["O", 0.2148, 0.2984, 0.4119], ["O", 0.654, 0.5619, 0.9104], ["O", 0.2866, 0.0162, 0.2679], ["Hf", 0.8878, 0.3795, 0.2644], ["O", 0.5448, 0.6174, 0.0868], ["Hf", 0.3627, 0.4296, 0.7655], ["Hf", 0.388, 0.2667, 0.4925], ["Hf", 0.8827, 0.1858, 0.6657], ["Hf", 0.0949, 0.8953, 0.8286], ["O", 0.0016, 0.6838, 0.0702], ["O", 0.875, 0.2617, 0.4937], ["O", 0.1424, 0.5103, 0.9155], ["O", 0.2516, 0.2982, 0.7978], ["Hf", 0.408, 0.9522, 0.8882], ["O", 0.47, 0.974, 0.4763], ["O", 0.3455, 0.4171, 0.5798], ["Hf", 0.2864, 0.603, 0.5223], ["Hf", 0.6501, 0.9573, 0.1426], ["O", 0.8334, 0.0407, 0.5477]]}, "structure_after_r2scan": {"lattice_angstrom": [[10.921, -0.157, -0.057], [-0.157, 11.047, 0.1], [-0.057, 0.1, 11.269]], "sites_fractional": [["Hf", 0.9543, 0.8694, 0.1335], ["O", 0.5755, 0.6391, 0.3353], ["O", 0.0221, 0.014, 0.3879], ["Hf", 0.8623, 0.1151, 0.3734], ["O", 0.6723, 0.1204, 0.4132], ["O", 0.765, 0.3037, 0.7175], ["O", 0.9135, 0.8742, 0.7229], ["Sc", 0.7324, 0.2343, 0.0653], ["O", 0.5374, 0.079, 0.8893], ["O", 0.7437, 0.8332, 0.0317], ["O", 0.8241, 0.9498, 0.2466], ["O", 0.0596, 0.1478, 0.5708], ["O", 0.473, 0.9391, 0.7101], ["O", 0.5784, 0.1201, 0.1631], ["Hf", 0.627, 0.0273, 0.5657], ["Hf", 0.9913, 0.5163, 0.0161], ["Sc", 0.1132, 0.6647, 0.2296], ["O", 0.3832, 0.7855, 0.2794], ["Hf", 0.7302, 0.4637, 0.7941], ["Hf", 0.6026, 0.2086, 0.7863], ["O", 0.4765, 0.6233, 0.5259], ["Hf", 0.5258, 0.4363, 0.0173], ["Hf", 0.6167, 0.2742, 0.3156], ["O", 0.9063, 0.8137, 0.4974], ["O", 0.9405, 0.6337, 0.6473], ["O", 0.535, 0.1733, 0.62], ["O", 0.552, 0.3631, 0.4633], ["Hf", 0.0562, 0.335, 0.4966], ["O", 0.693, 0.5741, 0.6566], ["O", 0.977, 0.4703, 0.3933], ["O", 0.1287, 0.8415, 0.1866], ["O", 0.4334, 0.2806, 0.9893], ["Hf", 0.1697, 0.164, 0.7218], ["Hf", 0.4934, 0.7948, 0.4274], ["O", 0.6734, 0.3239, 0.9237], ["Sc", 0.7741, 0.789, 0.3547], ["O", 0.6636, 0.8377, 0.5332], ["O", 0.9063, 0.5045, 0.8479], ["O", 0.2378, 0.8469, 0.9524], ["Hf", 0.9782, 0.6344, 0.4686], ["Hf", 0.1302, 0.1059, 0.2567], ["O", 0.6141, 0.351, 0.1509], ["Hf", 0.5987, 0.7287, 0.9544], ["Hf", 0.8051, 0.944, 0.8728], ["Hf", 0.3344, 0.9508, 0.6044], ["Sc", 0.2377, 0.3942, 0.2459], ["O", 0.3408, 0.0359, 0.0353], ["Hf", 0.2697, 0.6612, 0.9148], ["O", 0.5047, 0.8743, 0.054], ["O", 0.1122, 0.512, 0.5614], ["Hf", 0.3029, 0.8811, 0.1404], ["Hf", 0.4255, 0.6136, 0.2191], ["Hf", 0.6293, 0.5308, 0.4744], ["O", 0.2643, 0.5829, 0.72], ["Hf", 0.0003, 0.9551, 0.5585], ["O", 0.0063, 0.2438, 0.3159], ["O", 0.0301, 0.3325, 0.6855], ["O", 0.615, 0.8677, 0.2946], ["O", 0.3902, 0.4449, 0.157], ["O", 0.9665, 0.9009, 0.9517], ["O", 0.7906, 0.2214, 0.2418], ["O", 0.2943, 0.1327, 0.5853], ["O", 0.2553, 0.0158, 0.7945], ["O", 0.868, 0.3894, 0.0828], ["O", 0.7348, 0.4268, 0.3419], ["O", 0.7646, 0.0643, 0.0063], ["O", 0.2792, 0.6724, 0.1047], ["O", 0.3916, 0.5226, 0.914], ["O", 0.3305, 0.7871, 0.5263], ["Hf", 0.0655, 0.5357, 0.7407], ["O", 0.7338, 0.0721, 0.742], ["O", 0.7048, 0.7984, 0.8047], ["O", 0.0245, 0.0425, 0.1379], ["O", 0.3019, 0.5413, 0.347], ["O", 0.078, 0.4781, 0.1811], ["O", 0.5388, 0.3847, 0.7553], ["O", 0.784, 0.6366, 0.4638], ["O", 0.9292, 0.7224, 0.2815], ["O", 0.4299, 0.2379, 0.3149], ["O", 0.2212, 0.2383, 0.1614], ["O", 0.0051, 0.0848, 0.7813], ["O", 0.4356, 0.7581, 0.8718], ["O", 0.1089, 0.7118, 0.8138], ["O", 0.1402, 0.6902, 0.4115], ["Hf", 0.3953, 0.1788, 0.1279], ["Hf", 0.7865, 0.7441, 0.6436], ["O", 0.1487, 0.9001, 0.64], ["O", 0.2159, 0.2999, 0.4112], ["O", 0.6483, 0.5599, 0.9137], ["O", 0.2895, 0.0224, 0.252], ["Hf", 0.8911, 0.3832, 0.2597], ["O", 0.5483, 0.62, 0.0918], ["Hf", 0.3659, 0.4315, 0.7604], ["Hf", 0.3876, 0.2676, 0.4914], ["Hf", 0.8872, 0.1881, 0.6664], ["Hf", 0.0975, 0.8886, 0.8264], ["O", 0.9925, 0.6809, 0.0691], ["O", 0.8767, 0.2627, 0.4956], ["O", 0.1395, 0.5083, 0.9159], ["O", 0.2587, 0.2951, 0.796], ["Hf", 0.411, 0.9497, 0.8871], ["O", 0.4699, 0.9742, 0.478], ["O", 0.3429, 0.4162, 0.5778], ["Hf", 0.2847, 0.6025, 0.5191], ["Hf", 0.6524, 0.9576, 0.1425], ["O", 0.834, 0.0412, 0.5484]]}, "run_times": ["r²SCAN and HSE06 on the channel's crystal in our DFT code (8 atoms): 41 s on 16 vCPUs (AMD EPYC).", "melt, quench and vibrations of the glass with PET-MAD, 6 runs (106 atoms): 2,211 to 2,326 s each on 4 vCPUs (AMD EPYC).", "r²SCAN relaxation of the glass in our DFT code, 6 runs (106 atoms): 157 to 809 s each on 16 vCPUs (AMD EPYC, Intel Xeon).", "levels of the glass in our DFT code, once with HSE06 and twice with dielectric-dependent PBE0, 6 runs (106 atoms): 526 to 819 s each on 16 vCPUs (AMD EPYC, Intel Xeon).", "melt and quench of the insulator on the channel with PET-MAD, 10 runs (227 atoms): 1,003 to 1,336 s each on 16 vCPUs (AMD EPYC).", "r²SCAN relaxation of the stack in our DFT code, 10 runs (227 atoms): 254 to 584 s each on 16 vCPUs (Intel Xeon)."]}